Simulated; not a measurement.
{"formula": "Tl2BiP2S7", "space_group": "C2/c", "property": "the gap and the moments in a hybrid functional", "method": {"name": "a hybrid functional, starting from the crystal as relaxed in r²SCAN+rVV10", "program": "dft", "settings": {"hybrid": "r2SCANh"}, "run_in": "r²SCANh", "as_run": ["The DFT code calculated the crystal as relaxed in r²SCAN+rVV10, with no atom moved, in r²SCANh, which has 10% exact exchange at every range, with the rest of exchange and correlation from r²SCAN."], "in_general": "Bands and any moments are made self-consistent in the hybrid from the ground state's magnetic order, with atoms held and without spin–orbit coupling. The less a crystal screens, the more exact exchange it needs. In our tests against 125 nonmagnetic solids' measured gaps, HSE06 was mostly nearer where PBE0 gave under 5 eV, which averaged 0.5 too wide. PBE0 was nearer above. Beyond 6.5 eV both fell short. The DFT code gives the levels and the moments, and our own scripts find the band edges among them.", "caveats": ["Spin–orbit coupling, which is left out, may narrow this gap. In our tests on 266 insulators with bismuth, pooled over methods from PBE and r²SCAN to hybrids and G₀W₀, it took 0.45 eV off the gap in the median, and up to 1.7."]}, "notes": ["The DFT code calculated the crystal as relaxed in r²SCAN+rVV10, with no atom moved, in r²SCANh, which has 10% exact exchange at every range, with the rest of exchange and correlation from r²SCAN."], "structure": {"cell": {"a": 23.042, "b": 6.69, "c": 18.422, "beta": 121.01}, "sites": [["Tl", "8f", 0.0095, 0.0288, 0.3831], ["Tl", "8f", 0.1799, 0.4966, 0.5258], ["Bi", "8f", 0.1616, 0.4525, 0.7452], ["P", "8f", 0.049, 0.4773, 0.811], ["P", "8f", 0.163, 0.0065, 0.1351], ["S", "8f", 0.0256, 0.48, 0.9006], ["S", "8f", 0.098, 0.2237, 0.8095], ["S", "8f", 0.0986, 0.2301, 0.5842], ["S", "8f", 0.1013, 0.2804, 0.308], ["S", "8f", 0.1051, 0.257, 0.1005], ["S", "8f", 0.218, 0.032, 0.765], ["S", "8f", 0.2288, 0.0124, 0.0911]], "relaxed_in": "r²SCAN+rVV10", "starting_structure": "a measured one from the Crystallography Open Database"}, "values": {"band_gap_by_r²SCANh_in_eV": 2.84}, "notes_on_the_results": {"notes": ["Band gap (r²SCANh): 2.84 eV, indirect, from a point near k = (0, 0.33, 0) to a point near k = (0.31, 0, −0.38). The least direct gap is 2.95 eV, at Γ. Spin–orbit coupling, which is left out, may narrow this gap. In our tests on 266 insulators with bismuth, pooled over methods from PBE and r²SCAN to hybrids and G₀W₀, it took 0.45 eV off the gap in the median, and up to 1.7. r²SCAN+rVV10's own gap is 2.29 eV, and its least direct gap is 2.40 eV. Here k is in the reciprocal axes of the conventional cell."]}, "run_times": {"this_calculation": ["r²SCANh single point with band energies (48 atoms, 5 k-points, bands at 10 k-points): 1.7 min on 32 vCPUs (AMD EPYC)."]}}